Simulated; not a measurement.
{"material": "amorphous La₅₀Pb₅₀ oxide", "nominal_atomic_percent": {"La": 22.22, "O": 55.56, "Pb": 22.22}, "how_its_cells_were_made": "The learned potential PET-MAD-S 1.6 cooled 6 melts of about 99 atoms (starting temperature 3800 to 4500 K) at 83 to 99 K/ps, with its pressure corrected to DFT's, to 45% of their starting temperature, and then to 300 K in a few ps. VASP, in r²SCAN+rVV10 without spin, then relaxed each glass's atoms and volume at 0 K. Springs kept the hot anions from pairing. So fast a quench leaves more disorder than a real glass has, and the composition may really crystallise or unmix.", "cell": "Number 2 of 6. One cell's values scatter about the glass's.", "atoms_in_the_cell": {"La": 22, "O": 55, "Pb": 22}, "structure": {"method": "A learned potential's quench, last relaxed in r²SCAN+rVV10 by our DFT code.", "cubic_cell_side_angstrom": 12.611, "positions_angstrom": {"La": [[10.07, 0.33, 6.62], [8.32, 2.31, 1.15], [6.6, 1.26, 7.3], [5.58, 3.52, 4.22], [3.51, 2.02, 1.68], [1.17, 7.21, 0.3], [3.74, 3.17, 8.25], [4.44, 9.86, 4.75], [4.86, 11.21, 8.22], [7.95, 5.61, 1.36], [7.02, 12.19, 3.97], [9.43, 11.58, 0.95], [5.73, 11.67, 0.31], [2.9, 0.53, 10.75], [11.6, 4.55, 1.87], [3.89, 6.73, 6.41], [6.09, 2.42, 10.91], [3.85, 6.4, 2.64], [10.4, 7.85, 2.54], [7.6, 8.03, 5.01], [3.34, 0.78, 5.26], [12.29, 1.26, 3.09]], "O": [[4.06, 3.57, 10.73], [9.9, 5.51, 3.03], [9.25, 11.27, 3.28], [4.96, 1.39, 3.53], [7.59, 3.81, 2.97], [12.52, 3.48, 3.73], [6.74, 10.05, 4.9], [10.66, 9.56, 0.95], [8.03, 1.04, 5.5], [2.82, 7.94, 4.56], [0.17, 6.76, 2.44], [1.84, 2.15, 9.39], [12.43, 5.31, 12.36], [9.79, 3.96, 0.34], [2.03, 1.27, 3.32], [8.54, 8.11, 7.35], [4.73, 1.04, 12.33], [9.86, 6.76, 0.3], [5.24, 10.43, 10.6], [6.52, 3.4, 8.7], [11.48, 0.37, 0.93], [7.4, 0.12, 1.64], [1.89, 2.41, 6.5], [10.02, 8.31, 4.81], [2.93, 8.39, 1.34], [4.86, 2.5, 6.29], [1.11, 5.87, 5.87], [4.35, 5.4, 4.74], [1.63, 2.19, 12.55], [10.89, 11.1, 11.27], [4.17, 3.99, 2.42], [5.74, 6.55, 1.16], [11.86, 0.54, 8.26], [5.34, 12.19, 6.11], [2.66, 11.24, 5.96], [3.2, 11.13, 12.45], [7.25, 11.9, 8.94], [2.93, 5.61, 0.1], [10.17, 2.46, 2.68], [7.82, 10.82, 12.02], [4.15, 9.12, 7.16], [11.47, 0.29, 4.91], [0.66, 12.4, 11.03], [0.12, 8.77, 11.53], [5.43, 7.95, 3.64], [4.87, 10.97, 2.54], [6.73, 3.98, 12.51], [8.92, 1.87, 8.27], [8.1, 1.3, 11.61], [6.23, 6.67, 6.63], [10.34, 10.67, 6.45], [8.09, 7.69, 2.6], [2.84, 5.39, 8.12], [4.61, 0.94, 9.02], [2.68, 10.96, 9.25]], "Pb": [[4.97, 5.63, 11.77], [1.98, 9.77, 7.33], [12.16, 1.58, 11.78], [11.07, 10.7, 4.32], [9.1, 0.22, 10.03], [3.25, 9.49, 10.96], [0.74, 5.8, 8.0], [6.28, 8.66, 1.75], [0.67, 7.65, 4.54], [1.87, 4.09, 11.23], [1.82, 3.91, 4.72], [2.71, 10.48, 1.94], [10.47, 5.28, 11.38], [7.17, 6.97, 8.49], [9.42, 3.7, 4.3], [10.61, 8.54, 6.92], [12.32, 11.27, 9.4], [7.36, 9.95, 10.13], [0.23, 2.45, 7.99], [0.03, 10.87, 0.13], [8.56, 3.94, 8.34], [10.5, 8.78, 11.44]]}}, "density": {"method": "The volume that VASP's r²SCAN+rVV10 gave after the learned potential's quench.", "known_error": "It was 4% from the measured density (root mean square) in 45 oxide glasses and dense films.", "g_per_cm3": 7.03}, "thermal_conductivity": {"method": "Calculated by the harmonic theory of Allen and Feldman, in r²SCAN+rVV10 without spin, by our plane-wave PAW DFT code. That relaxed the cell's atoms again at its volume, to 0.003 eV/Å, and found its force constants by perturbation theory, at 500 eV and Γ. They were interpolated to 4×4×4 wavevectors, with the long-ranged forces of the Born charges. A mode's diffusivity sums its couplings to the others by the heat flux, and we gave that sum's delta function a Gaussian's standard deviation of 0.66 meV, which is four spacings of the lower half of the modes. The modes have Bose–Einstein statistics, and the structure is frozen at every temperature. Anharmonicity, the long free paths of sound waves, any electrons' heat and a film's interfaces are left out.", "known_error": "It usually reads low, and it failed its check on films. For about 55 bulk oxide glasses at room temperature, it gave a median 0.8 of the measured value, and 0.65 to 1.1 for eight in ten. About a quarter of those were measured as diffusivities, which we multiplied by our own heat capacities. For 19 oxide and nitride films the median was 0.8 too, but that range was 0.5 to 1.6, and it predicted the changes between one laboratory's films no better than assuming none. In–Zn and In–Ga–Zn oxides read 0.45 to 0.75, and no oxide of Hf or Zr could be checked. Other temperatures are nearly unchecked, and the cold values can be much lower still, as Si₃N₄'s was at 100 K.", "at_300_k_w_per_m_k": 0.446, "along_x_y_and_z_at_300_k_w_per_m_k": [0.447, 0.471, 0.42], "by_temperature_w_per_m_k": {"100 K": 0.268, "150 K": 0.343, "200 K": 0.392, "250 K": 0.425, "300 K": 0.446, "400 K": 0.471, "500 K": 0.484, "600 K": 0.491}}, "dielectric_response": {"method": "Perturbation theory in r²SCAN+rVV10 by our DFT code, on a shifted 2×2×2 mesh, with the ions' part from the harmonic modes at Γ. One soft mode can dominate that part in a cell.", "known_error": "These weren't themselves checked against measurements. In 356 oxide cells both constants were a median 2% above those of a method in VASP, whose static constant erred by about 25% against measured oxides. That one was 1.6 to 1.8 times too high for five of nine films with much La or Zr, and only 0.4 to 0.6 of the four highest measured constants, those of Nb₂O₅, SrTa₂O₆, LaLuO₃ and a bismuth borate.", "electronic_dielectric_constant": 4.88, "static_dielectric_constant": 19.7, "mean_born_charges_e": {"La": 4.15, "O": -2.66, "Pb": 2.51}}, "run_times": ["r²SCAN+rVV10 relaxation, perturbation theory with a field and Allen–Feldman sums in our DFT code (99 atoms): 1,167 s on 16 vCPUs (AMD EPYC)."]}